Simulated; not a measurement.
{"formula": "NiInCr4Se8", "space_group": "F-43m", "property": "infrared spectrum", "method": {"name": "r²SCAN, from the harmonic vibrations at Γ and the Born charges, with those charges from Berry phases, and with the electronic permittivity in PBEsol+U (U = 2.8 eV on Cr and 6.2 eV on Ni)", "program": "dft", "known_error": "In our tests of r²SCAN on 200 measured infrared and Raman lines of 41 crystals, half of the frequencies were within 1.6% and nine in ten within 7%, soft ones worst, but no intensity was compared with a measurement; none of those tests was on a magnet."}, "notes": ["By symmetry, the optical modes are 3A1 + 3E, seen in Raman spectra alone; 7T2, seen in both Raman and infrared spectra; and 3T1, seen in neither.", "Only a few kinds of bond are examined in naming a mode's motion, so it may also stretch others.", "The magnetic order has less symmetry than the atoms, and the modes are averaged over its domains, so any splitting that it causes is left out.", "The lines are at their harmonic, transverse frequencies. Stability away from Γ wasn't calculated. Intensities are areas, averaged over directions and for a mole of the formula as it's written. A relative one has the largest as 100, and is null where symmetry forbids the line. Only the main shares of the kinetic energy are given.", "The remaining notes are on the crystal's structure and ground state.", "r²SCAN's large moments can open a gap in a chalcogenide or pnictide of Fe, Co or Ni that is really a metal, as FeSe is, though a real gap may also be over twice as wide.", "r²SCAN can choose the wrong magnetic order, or give one to a crystal that really has none."], "caution": "The crystal's structure or ground state is in some doubt; see the notes after the results.", "structure": {"cell": {"a": 10.596}, "sites": [["Ni", "4a", 0, 0, 0], ["In", "4c", 0.25, 0.25, 0.25], ["Cr", "16e", 0.6304, 0.6304, 0.6304], ["Se", "16e", 0.3895, 0.3895, 0.3895], ["Se", "16e", 0.8693, 0.8693, 0.8693]], "relaxed_in": "r²SCAN", "starting_structure": "a calculated one, made by putting other elements into a structure from the Materials Project or the Crystallography Open Database and relaxing it with the learned potential PET-OMat"}, "values": {"infrared_active_lines": 7, "strongest_line_cm-1": null}, "ground_state": {"method": "r²SCAN", "program": "dft", "energy_above_hull_meV_per_atom": 0, "magnetic_order": "antiferromagnetic"}, "notes_on_the_results": {"notes": ["HSE06 gave no electronic permittivity. One of its runs stopped before its end. So PBEsol stood in for HSE06, with a U of 2.8 eV on Cr and 6.2 eV on Ni. In our tests PBEsol+U's value was 8 to 34% above HSE06's in seven magnets, and 81% in one with a narrow gap, so it doesn't compare well with another crystal's in HSE06. The response to a field didn't converge with the k-points of our usual mesh, and a run on a finer one gave no result. The DFT code puts the error of ε∞ at 1.3. So the spectrum's numbers are only as calculated, and none but the number of lines counts as a value.", "The Born charges, as means over directions and each element's atoms, are 0.12 for Ni, 3.11 for In, 1.81 for Cr and −1.31 for Se. A line's dipole needn't follow from the mean Born charges, since their principal values run from 1.12 to 3.18 for Cr and from −2.16 to −0.06 for Se. A flat surface's strongest phonon polariton, at which the permittivity is −1, lies at 268 cm⁻¹.", "The remaining notes are on the crystal's structure and ground state.", "In its magnetic order, a distortion strains the crystal by up to 1.8% and shifts atoms by up to 0.07 Å, which is averaged out in the structure that is given."]}, "run_times": {"this_property": ["r²SCAN finite-difference Γ-point phonons with their ground state (28 atoms, 64 k-points, spin-polarised): 14 min on 16 vCPUs (AMD EPYC).", "r²SCAN single point with Berry-phase polarisation (28 atoms, 100 k-points, spin-polarised): 4.6 min on 4 vCPUs (Intel Xeon Platinum 8375C).", "r²SCAN single point with Berry-phase polarisation, 12 runs (28 atoms, 100 k-points, spin-polarised): 75 s to 5.2 min each on 16 vCPUs, summing to 28 min.", "r²SCAN single point with Berry-phase polarisation, 4 runs (28 atoms, 100 k-points, spin-polarised): 7 to 10 s each on one H100 GPU, summing to 33 s.", "HSE06 single point (28 atoms, 3×3×3 k-mesh, spin-polarised): 72 s on 16 vCPUs (AMD EPYC 9R45).", "HSE06 DFPT permittivity and Born charges with their ground state, unfinished (28 atoms, 3×3×3 k-mesh, spin-polarised): 10 h on 32 vCPUs (AMD EPYC).", "PBEsol+U single point, 7 runs (28 atoms, spin-polarised): from 28 s (3×3×3 k-mesh) to 1.8 min (64 k-points) on 4 vCPUs, summing to 6.7 min.", "PBEsol+U search for the lowest filling of the orbitals (28 atoms, 4 k-points, spin-polarised, light settings): 67 s on 16 vCPUs (AMD EPYC).", "PBEsol+U single point with band energies (28 atoms, 64 k-points, bands at 64 k-points, spin-polarised): 7 s on one H100 GPU.", "PBEsol+U single point with band energies, 2 runs (28 atoms, 64 k-points, spin-polarised): 2.0 min (bands at 9 k-points) and 2.7 min (bands at 20 k-points) on 4 vCPUs (Intel Xeon).", "PBEsol+U DFPT permittivity and Born charges with their ground state (28 atoms, 64 k-points, 240-point k-mesh for the field's response in a reduced basis, spin-polarised): 30 min on one H100 GPU.", "PBEsol+U DFPT permittivity and Born charges with their ground state, out of memory (28 atoms, 256 k-points, spin-polarised): 75 s on 32 vCPUs (Intel Xeon).", "Together these used 334 vCPU-hours and 31 min of an H100."]}}